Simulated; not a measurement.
{"formula": "SrMg3Au", "space_group": "P2_1/m", "property": "orbital make-up of the electronic states", "method": {"name": "r²SCAN, with Löwdin's projections of the states", "program": "our DFT code", "known_error": "In our tests on 61 crystals, our DFT code and VASP agreed within 0.05 eV on a centre and 1 point on a share nine times in ten, but another choice of orbitals often changes a share by 10 to 60% of itself, and typically moves a centre by 0.1 eV, or by 0.3 for an early metal's d and 0.7 for a metal's p."}, "notes": ["Our DFT code projects the states on free atoms' orbitals, made orthogonal by Löwdin's method, and our own script averages over energy, so counts and shares are approximate.", "A shell's centre is the mean energy of the middle 80% of its filled states, over all its element's atoms, and its marks are the means around their 10% and 90% points. Its count includes its share of the bonds, so a formally empty shell has one too.", "Energies are from the Fermi level, and states are counted down to −12 eV. A shell may have gaps between its marks, so its centre is a mean and needn't be a level. Weight in a distant band can pull a mark far out, and the centre too.", "Densities of states are of both spins, and are converged to about 5%, except beside narrow peaks and in dips. Those at the Fermi level are averaged over about 0.1 eV, so beside a steep edge they take in its tail.", "The empty d shell of Sr is projected on for the shares, and not for the counts.", "The d shell of Sr is wide enough to take in part of the neighbours' states, so its weight at the Fermi level can be too high.", "These states are calculated without spin–orbit coupling, which would split Au 5d."], "caution": "Some of these results are doubtful; see the notes after them.", "values": {"filled_shells": {"Au 5d": {"electrons_per_atom": 9.8, "centre_eV": -4.97, "lower_mark_eV": -5.4, "upper_mark_eV": -4.3}}, "states_at_the_fermi_level_per_eV_per_atom": 0.52, "mean_states_per_eV_per_atom_in_ranges_from_the_fermi_level": {"−1.5 to 0 eV": 0.42, "−0.3 to 0 eV": 0.51, "0 to 0.3 eV": 0.54, "0 to 1.5 eV": 0.46}, "shares_at_the_fermi_level_percent": {"Sr 4d": 31, "Au 5d": 2, "the rest": 68}, "states_at_the_fermi_level_per_eV_per_atom_of_its_element": {"Sr 4d": 0.81, "Au 5d": 0.04}}, "structure": {"cell": {"a": 5.935, "b": 6.188, "c": 7.567, "beta": 112.84}, "sites": [["Sr", "2e", 0.0735, 0.25, 0.369], ["Mg", "2e", 0.0499, 0.25, 0.883], ["Mg", "4f", 0.4736, 0.5055, 0.1994], ["Au", "2e", 0.6603, 0.25, 0.5361]], "relaxed_in": "r²SCAN", "starting_structure": "a calculated one from the Alexandria database"}, "ground_state": {"method": "r²SCAN", "program": "our DFT code", "energy_above_hull_meV_per_atom": 63, "magnetic_order": "none"}, "notes_on_the_results": {"notes": ["Within 1.5 eV of the Fermi level the density of states, per eV and atom and averaged over about 0.1 eV, is highest (0.56) at +0.10 eV. Within 1.5 eV of the Fermi level it is lowest (0.34) at −1.40 eV.", "The rest of the states lies in shells that aren't named, such as most elements' outer s, or in no orbital, as between the atoms. At the Fermi level it is so large that the named shells are a poor description. Most metals' empty p shells aren't projected on, so their neighbours' counts and shares take in part of that weight."]}, "run_times": {"this_property": ["Our DFT code, r²SCAN single point with density of states, 2 runs (10 atoms, 210 k-points, 1,320-point k-mesh for the density of states): 24 to 29 s each on 16 vCPUs (AMD EPYC).", "Of these, the runs added for the analysis of the shells (methods run: r²SCAN) used 7.7 vCPU-minutes.", "Of these, the runs added for the analysis of the Fermi level (methods run: r²SCAN) used 6.4 vCPU-minutes.", "A calculation may also rest on runs that weren't added for it."]}}